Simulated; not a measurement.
{"formula": "Ca3SnF2", "space_group": "Cmcm", "property": "quasiparticle band gap", "method": {"name": "G₀W₀ from r²SCAN, without phonons or spin–orbit coupling, but for the values that name the coupling", "program": "dft", "known_error": "In our tests on 16 semiconductors with heavy atoms, none an oxide, G₀W₀ from r²SCAN missed the measured band gap by 0.2 eV on average without spin–orbit coupling, and by 0.13 with it."}, "notes": ["For the gap with spin–orbit coupling, each band edge is moved as the coupling moves it in r²SCAN.", "Excitons absorb light below this gap: in our calculations on halides by 0.1 eV in a network with a narrow gap, as in PbI₂, and by 0.5 to 2.3 eV where the gap is wide or the complexes are separate, as in NaCl, LiF and Cs₂TiBr₆.", "The DFT code gives the quasiparticle levels, and our own scripts extrapolate them in plane waves and k-points and interpolate them onto a denser mesh of k-points.", "Coordinates of k are in the reciprocal axes of the conventional cell."], "caution": "Some of these results are doubtful; see the notes after them.", "structure": {"cell": {"a": 8.976, "b": 11.615, "c": 5.262}, "sites": [["Ca", "4c", 0, 0.1114, 0.25], ["Ca", "8g", 0.2013, 0.3865, 0.25], ["Sn", "4c", 0, 0.6959, 0.25], ["F", "8e", 0.1529, 0, 0]], "relaxed_in": "r²SCAN", "starting_structure": "a calculated one from the Alexandria database"}, "values": {"band_gap_eV": 1.75, "gap_type": "direct, or nearly so", "valence_top_at": "zone-boundary point k = (0, 1, 0)", "conduction_bottom_at": "zone-boundary point k = (0, 1, 0)", "least_direct_gap_eV": 1.75, "numerical_error_eV": 0.07, "quasiparticle_weight_at_valence_top": 0.74, "quasiparticle_weight_at_conduction_bottom": 0.74, "gap_between_the_same_states_in_r²SCAN_eV": 1.35, "gap_between_the_same_states_with_bare_exchange_eV": 5.9, "band_gap_with_spin_orbit_eV": 1.73, "least_direct_gap_with_spin_orbit_eV": 1.73}, "ground_state": {"method": "r²SCAN", "program": "dft", "energy_above_hull_meV_per_atom": 8, "band_gap_eV": 1.27, "band_gap_with_spin_orbit_eV": 1.21, "magnetic_order": "none"}, "notes_on_the_results": {"notes": ["Other k-points, in another valley or along a flat band, lie so near an edge in energy that whether the gap is direct is too close to tell. Taken at face value, the valence band is 0.01 eV lower at a point near k = (0, 0.5, 0) than at the zone-boundary point k = (0, 1, 0), and the conduction band is 0.01 eV higher at Γ than at the zone-boundary point k = (0, 1, 0).", "In r²SCAN the valence-band top is at Γ, where G₀W₀'s band is too near its own top to tell which is higher.", "In r²SCAN the conduction-band bottom is at Γ, where G₀W₀'s band is too near its own bottom to tell which is lower.", "In r²SCAN, G₀W₀'s two edge states lie 0.08 eV farther apart than r²SCAN's own band edges.", "On 64 k-points, with the screening and the empty bands cut off at 100 eV, G₀W₀'s gap is an unconverged 1.81 eV. Extrapolating the mesh, from 27 and 64 points, changes that by −0.02 eV. Extrapolating the basis, by runs with harder PAW files and cutoffs of up to 260 eV on a coarser mesh, and by a remainder that is fitted to higher cutoffs in small cells, changes it by −0.05 eV. The numerical error is about ±0.07 eV, mostly from the basis."]}, "run_times": {"this_property": ["G₀W₀@r²SCAN quasiparticle energies with their ground state, 3 runs (12 atoms): from 12 s (3×3×3 k-mesh, 681 bands, 100 eV screening cutoff) to 62 s (2 k-points, 2,677 bands, 260 eV screening cutoff) on 16 vCPUs, summing to 2.1 min.", "G₀W₀@r²SCAN quasiparticle energies with their ground state, 3 runs (12 atoms, 2 k-points): from 12 s (681 bands, 100 eV screening cutoff) to 45 s (1,386 bands, 165 eV screening cutoff) on 4 vCPUs (Intel Xeon), summing to 86 s.", "r²SCAN single point with band energies (12 atoms, 45 k-points, bands at 15 k-points): 12 s on 4 vCPUs (Intel Xeon).", "r²SCAN+SOC single point with band energies (12 atoms, 45 k-points, with a search for the band edges over many further k-points): 16 s on 16 vCPUs (Intel Xeon).", "Together these used 44 vCPU-minutes."]}}